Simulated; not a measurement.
{"formula": "Li3Mg2ReO6", "space_group": "C2/m", "property": "Bader charges", "method": {"name": "r²SCAN, with Bader's analysis of the density", "program": "our DFT code", "known_error": "In our tests on over 100 crystals, our DFT code's and VASP's mean charges of an element differed by 0.01 e in the median, and by about 0.3 e at most, in perchlorates, where our DFT code's match a calculation with all the electrons."}, "notes": ["Sites are numbered by element in the order of the structure's list, and are given only where an element's atoms differ by 0.05 e or more.", "A range is over the atoms of one site, which the magnetic order or its distortion makes unlike.", "A Bader charge is not an oxidation state: in a salt it's usually smaller, and in an alloy it also counts how the atoms share the space.", "Our own script averages the atoms' charges, and gives any maximum of the density on a bond between two like atoms of a non-metal or metalloid to those atoms.", "The values leave out spin–orbit coupling.", "The remaining notes are on the crystal's structure and ground state.", "The magnetic orders were compared without spin–orbit coupling, which is strong on Re, and can change which is lowest.", "r²SCAN can choose the wrong magnetic order, or give one to a crystal that really has none."], "caution": "The crystal's structure or ground state is in some doubt; see the notes after the results.", "structure": {"cell": {"a": 5.146, "b": 8.949, "c": 5.109, "beta": 109.6}, "sites": [["Li", "2a", 0, 0, 0], ["Li", "4g", 0, 0.3293, 0], ["Mg", "4h", 0, 0.1679, 0.5], ["Re", "2d", 0, 0.5, 0.5], ["O", "4i", 0.2589, 0, 0.7251], ["O", "8j", 0.2371, 0.3396, 0.7321]], "relaxed_in": "r²SCAN", "starting_structure": "a calculated one from the Open Quantum Materials Database"}, "values": {"mean_charges_e": {"Li": 0.91, "Mg": 1.75, "Re": 2.47, "O": -1.45}, "charges_of_unlike_sites_e": {"O1": -1.42, "O2": {"from": -1.48, "to": -1.43}}, "mean_basin_volumes_Å3": {"Li": 3.0, "Mg": 4.4, "Re": 10.2, "O": 13.8}}, "ground_state": {"method": "r²SCAN", "program": "our DFT code", "energy_above_hull_meV_per_atom": 47, "magnetic_order": "antiferromagnetic"}, "notes_on_the_results": {"notes": ["The remaining notes are on the crystal's structure and ground state.", "In its magnetic order, a distortion strains the crystal by up to 0.7% and shifts atoms by up to 0.05 Å, which is averaged out in the structure that is given.", "Without a U, the gap in r²SCAN of a compound with moments on an open d shell can be several times too narrow."]}, "run_times": {"this_property": ["Our DFT code, r²SCAN single point with Bader charges (24 atoms, 192 k-points, spin-polarised): 52 s on 16 vCPUs (Intel Xeon)."]}}